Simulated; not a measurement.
{"material": "amorphous SiO₂/largely crystalline HfO₂ with an oxide layer of C", "family": "dipole layers between amorphous silica and largely crystalline hafnia", "design": {"dopant": "C", "codopant": null, "share": 50}, "added_cations_1e14_per_cm2": {"C": 7.26}, "method": "Learned potentials made this structure. NEP89 quenched the two films, and PET-MAD relaxed them, and then, with every mass set to 25 u, melted the middle of the stack at 5000 K, held it at 3200 K for 4.5 ps, cooled it to 1400 K in 9 ps and then to 100 K, and relaxed it. r²SCAN at 500 eV (PAW, Γ point, dipole correction) then relaxed it for up to 12 steps, towards 0.12 eV/Å. Atoms tagged 0 stayed where the potentials put them, and those tagged 2 moved as one body. The undoped stacks' and crystalline oxides' values were calculated beforehand in the DFT code, with the same PAW files. A threshold shift is the vacuum step of a blank, which is the same stack with a layer of HfO₂, less this stack's. In trials with C alone, no chain of bonds joined the silica to the hafnia in 12 of 16 cells. The shift of such a cell is that of two separate faces with the oxide between them, and not of a bonded gate stack. About half of the carbon was free CO₂.", "check_against_measurements": "This method missed its check: for six elements, differences between mean shifts were 0.32 V off, where 0.25 was allowed and predicting no change gives 0.44. That supports a large change's direction, and not its size. The other quantities are unchecked. No measured shift was compared for C.", "limits": "There is no silicon channel, gate metal or fixed charge, and the layer was put at the interface by hand. The potentials have no explicit long-range electrostatics. PET-MAD's energies favour large dipoles more than r²SCAN's do, so it probably exaggerates differences between layers. The slab's free faces can set its gap. The melt's height is fixed by an assumed volume for each oxide, which the added thickness mostly repeats.", "note": "This is one small glass. Its step scatters from glass to glass by 0.6 to 1.2 V, depending on the layer, so only the mean of many is a prediction. A state's shares are as the DFT code divides it among the atoms, and another division would give other shares.", "zero_of_the_shifts": "The blank only adds HfO₂ to HfO₂, which should shift nothing, yet its vacuum step lies 0.26 ± 0.05 V from that of the stack with no layer, for an unknown cause. So the zero of these shifts is unsure by about that much, and those from the blank were mostly more negative than the measured ones.", "r2SCAN": {"vacuum_step_hafnia_less_silica_eV": -1.454, "slab_gap_eV": 1.364, "highest_filled_state_shares": {"Si": 0.0, "O": 0.37, "Hf": 0.13, "C": 0.5}, "lowest_empty_state_shares": {"Si": 0.0, "O": 0.4, "Hf": 0.52, "C": 0.07}, "threshold_shift_V": 0.049, "largest_force_left_eV_per_angstrom": 3.022, "dopants": {"C": {"effective_coordination_number": 2.48, "oxygen_bond_angstrom": 1.237, "share_of_its_oxygens_on_Si": 0.0, "share_of_its_oxygens_on_Hf": 0.65}}, "Si_O_Si_bridges": 46, "oxygens_on_one_Si": 4, "O_O_bonds": 1}, "structure_from_the_learned_potentials": {"cell_angstrom": [10.5, 10.5, 30.0], "elements": "Si O Si O O Si Si O Si O O O O Si O Si O O O O Si O Si O O Si Si Si O O O O Si O O Si O O O Si O O O Si O Si O O O O O O O Si Si O O O O O O O Si Si Si O Si O O Si O O O Hf O O O Hf Hf O Hf O O O O O O O O O O Hf O O O Hf O O O Hf O O O O O Hf O O O Hf O Hf O Hf Hf O Hf O O O O O Hf Hf O Hf Hf O O O Hf O Hf Hf O O Hf O O O Hf O Hf Hf O O C O C O O O O O O C O C C O O O O C C O C O", "tags": "000011000110111111111010000111101010110101001101010011001110000000001100122111212212122122211111112122112221221221221211122211112212211221222111111111111111111111111111", "positions_angstrom": [[4.75, 7.036, 8.517], [2.42, 5.132, 5.771], [0.911, 1.338, 6.036], [9.968, 1.146, 5.267], [8.145, 0.624, 11.872], [7.089, 6.021, 9.96], [4.015, 5.354, 6.149], [6.361, 6.863, 8.727], [9.177, 10.267, 5.7], [10.328, 8.166, 9.847], [5.437, 0.912, 11.732], [8.077, 5.046, 7.87], [9.61, 4.876, 12.392], [4.107, 0.739, 10.812], [5.933, 5.134, 10.706], [0.32, 8.461, 11.388], [2.907, 4.356, 10.184], [10.05, 7.51, 12.418], [4.483, 0.861, 9.243], [2.195, 8.8, 9.102], [1.603, 4.669, 9.269], [4.184, 5.686, 7.758], [3.015, 8.456, 10.451], [8.884, 2.545, 7.982], [4.571, 6.675, 5.361], [6.017, 2.934, 6.124], [1.333, 4.062, 6.365], [6.889, 1.448, 11.273], [1.881, 7.969, 11.518], [8.316, 6.654, 13.996], [3.637, 9.752, 11.132], [9.097, 10.41, 7.34], [0.123, 3.779, 11.715], [2.568, 8.235, 5.38], [2.953, 1.823, 11.171], [8.727, 3.839, 7.009], [0.073, 10.011, 11.843], [6.996, 1.28, 9.658], [7.56, 3.459, 5.919], [8.921, 6.368, 12.49], [10.188, 4.301, 6.371], [6.929, 2.991, 11.766], [1.618, 2.688, 5.53], [0.97, 7.788, 8.733], [1.378, 6.238, 8.942], [9.691, 0.794, 11.366], [4.386, 8.223, 7.457], [10.13, 2.25, 11.931], [6.209, 0.022, 7.376], [9.783, 0.782, 9.766], [0.701, 8.116, 7.198], [10.209, 9.089, 5.18], [0.331, 4.106, 10.133], [2.944, 3.418, 11.505], [6.171, 10.5, 5.746], [0.667, 1.459, 7.636], [7.866, 6.642, 11.274], [4.331, 3.702, 12.273], [4.121, 7.358, 9.992], [5.818, 1.536, 5.284], [7.659, 10.104, 5.17], [1.819, 3.884, 7.886], [4.148, 8.184, 5.834], [5.887, 1.155, 8.486], [1.2, 8.951, 5.894], [4.926, 4.071, 5.731], [9.696, 1.158, 8.226], [5.078, 9.391, 5.245], [8.366, 5.207, 9.278], [5.862, 4.191, 12.022], [1.77, 10.483, 5.906], [5.759, 2.565, 7.695], [1.725, 7.714, 21.176], [4.362, 2.472, 24.406], [0.361, 9.476, 22.817], [6.721, 4.141, 21.186], [0.225, 9.351, 18.377], [4.779, 9.247, 20.818], [7.028, 7.722, 23.303], [3.624, 6.005, 14.429], [4.364, 5.971, 24.405], [3.218, 0.723, 24.828], [6.708, 8.648, 15.942], [5.661, 7.721, 24.775], [9.343, 0.906, 20.124], [0.364, 5.974, 22.817], [5.612, 9.475, 22.819], [5.932, 2.072, 15.158], [0.409, 4.222, 24.772], [8.138, 2.472, 23.014], [8.14, 5.973, 23.012], [0.925, 2.564, 20.624], [6.785, 7.91, 21.142], [9.585, 8.484, 16.673], [4.304, 7.269, 20.677], [5.927, 5.948, 20.724], [7.431, 3.301, 16.158], [1.508, 0.722, 21.106], [8.468, 4.223, 24.825], [8.098, 7.318, 15.807], [5.609, 2.474, 22.819], [3.22, 7.723, 24.827], [4.968, 2.474, 18.902], [1.695, 4.274, 21.181], [0.358, 2.471, 22.814], [9.613, 2.471, 24.402], [3.217, 4.223, 24.83], [2.995, 9.552, 19.648], [5.659, 4.221, 24.775], [9.616, 9.472, 24.406], [6.969, 0.615, 21.245], [9.613, 5.971, 24.402], [0.412, 0.724, 24.774], [3.743, 4.079, 18.416], [1.777, 4.223, 23.301], [2.89, 9.473, 23.015], [3.532, 0.87, 18.887], [5.612, 5.972, 22.818], [9.599, 8.591, 20.6], [0.033, 6.01, 19.588], [5.887, 5.555, 18.499], [8.47, 0.724, 24.83], [4.364, 9.473, 24.404], [7.027, 0.723, 23.304], [7.664, 2.202, 19.35], [0.909, 9.354, 20.49], [5.705, 4.156, 15.273], [4.303, 4.734, 20.366], [2.887, 2.473, 23.016], [2.891, 5.972, 23.015], [5.959, 2.302, 20.658], [5.66, 0.724, 24.776], [1.776, 0.722, 23.3], [2.63, 6.008, 20.542], [7.626, 6.83, 17.902], [8.139, 9.473, 23.021], [1.778, 7.722, 23.301], [4.446, 0.811, 20.715], [8.47, 7.72, 24.829], [0.411, 7.724, 24.773], [7.026, 4.222, 23.301], [6.175, 4.822, 13.487], [7.944, 9.528, 20.408], [6.402, 10.018, 17.308], [8.329, 5.881, 20.26], [6.105, 9.47, 19.264], [2.225, 0.367, 15.97], [0.288, 3.515, 16.299], [3.881, 7.076, 14.04], [1.958, 0.75, 17.048], [2.468, 0.0, 14.912], [1.624, 3.807, 12.387], [9.612, 5.512, 16.337], [2.536, 5.634, 18.651], [4.195, 4.089, 16.502], [6.673, 6.046, 17.636], [4.598, 0.185, 17.34], [10.199, 4.502, 16.306], [8.859, 2.03, 19.722], [6.543, 5.804, 16.338], [8.474, 9.54, 18.286], [9.686, 3.046, 19.693], [4.158, 8.136, 13.679], [9.631, 9.128, 17.795], [9.436, 5.972, 19.948], [7.432, 1.09, 16.517], [6.953, 2.12, 15.941], [2.324, 2.585, 19.055]]}, "structure_after_r2SCAN": {"cell_angstrom": [10.5, 10.5, 30.0], "elements": "Si O Si O O Si Si O Si O O O O Si O Si O O O O Si O Si O O Si Si Si O O O O Si O O Si O O O Si O O O Si O Si O O O O O O O Si Si O O O O O O O Si Si Si O Si O O Si O O O Hf O O O Hf Hf O Hf O O O O O O O O O O Hf O O O Hf O O O Hf O O O O O Hf O O O Hf O Hf O Hf Hf O Hf O O O O O Hf Hf O Hf Hf O O O Hf O Hf Hf O O Hf O O O Hf O Hf Hf O O C O C O O O O O O C O C C O O O O C C O C O", "tags": "000011000110111111111010000111101010110101001101010011001110000000001100122111212212122122211111112122112221221221221211122211112212211221222111111111111111111111111111", "positions_angstrom": [[4.75, 7.036, 8.517], [2.42, 5.132, 5.771], [0.911, 1.338, 6.036], [9.968, 1.146, 5.267], [8.178, 0.509, 11.841], [7.137, 5.996, 9.898], [4.015, 5.354, 6.149], [6.361, 6.863, 8.727], [9.177, 10.267, 5.7], [10.321, 8.169, 9.829], [5.459, 0.812, 11.7], [8.077, 5.046, 7.87], [9.666, 4.802, 12.312], [4.113, 0.7, 10.806], [6.034, 4.917, 10.427], [0.308, 8.411, 11.38], [2.923, 4.391, 10.177], [10.001, 7.472, 12.382], [4.494, 0.82, 9.236], [2.201, 8.787, 9.098], [1.612, 4.666, 9.266], [4.184, 5.686, 7.758], [3.002, 8.429, 10.452], [8.884, 2.545, 7.982], [4.571, 6.675, 5.361], [6.017, 2.934, 6.124], [1.333, 4.062, 6.365], [6.919, 1.331, 11.255], [1.864, 7.9, 11.492], [8.462, 6.407, 14.026], [3.572, 9.741, 11.143], [9.097, 10.41, 7.34], [0.184, 3.704, 11.697], [2.568, 8.235, 5.38], [2.995, 1.824, 11.129], [8.727, 3.839, 7.009], [0.123, 9.971, 11.828], [7.016, 1.21, 9.632], [7.56, 3.459, 5.919], [8.925, 6.258, 12.477], [10.188, 4.301, 6.371], [6.983, 2.87, 11.709], [1.618, 2.688, 5.53], [0.97, 7.788, 8.733], [1.357, 6.23, 8.939], [9.719, 0.739, 11.358], [4.386, 8.223, 7.457], [10.164, 2.185, 11.936], [6.209, 0.022, 7.376], [9.808, 0.768, 9.758], [0.701, 8.116, 7.198], [10.209, 9.089, 5.18], [0.375, 4.019, 10.113], [3.004, 3.415, 11.469], [6.171, 10.5, 5.746], [0.667, 1.459, 7.636], [7.851, 6.555, 11.268], [4.423, 3.696, 12.163], [4.126, 7.35, 9.996], [5.818, 1.536, 5.284], [7.659, 10.104, 5.17], [1.819, 3.884, 7.886], [4.148, 8.184, 5.834], [5.887, 1.155, 8.486], [1.2, 8.951, 5.894], [4.926, 4.071, 5.731], [9.696, 1.158, 8.226], [5.078, 9.391, 5.245], [8.519, 5.384, 9.176], [5.956, 4.12, 11.843], [1.77, 10.483, 5.906], [5.759, 2.565, 7.695], [2.471, 8.03, 20.882], [5.124, 2.791, 24.114], [1.124, 9.794, 22.526], [7.508, 4.472, 20.902], [1.01, 9.695, 18.103], [5.543, 9.565, 20.501], [7.79, 8.041, 23.011], [4.512, 6.469, 14.276], [5.126, 6.289, 24.113], [3.981, 1.041, 24.536], [7.657, 9.174, 15.369], [6.423, 8.039, 24.484], [10.22, 1.393, 19.908], [1.126, 6.293, 22.526], [6.374, 9.793, 22.527], [6.571, 2.583, 14.976], [1.171, 4.54, 24.48], [8.9, 2.791, 22.722], [8.902, 6.291, 22.72], [1.705, 2.859, 20.26], [7.559, 8.257, 20.853], [10.315, 8.703, 16.508], [5.06, 7.596, 20.448], [6.675, 6.264, 20.334], [8.02, 3.713, 16.142], [2.301, 1.036, 20.841], [9.23, 4.541, 24.534], [8.69, 7.541, 15.712], [6.371, 2.792, 22.527], [3.982, 8.042, 24.535], [5.772, 2.805, 18.608], [2.386, 4.586, 20.906], [1.121, 2.79, 22.523], [10.376, 2.79, 24.11], [3.98, 4.542, 24.538], [3.773, 9.882, 19.354], [6.422, 4.54, 24.483], [10.378, 9.79, 24.114], [7.776, 0.951, 20.966], [10.375, 6.29, 24.111], [1.174, 1.042, 24.483], [4.673, 4.526, 18.157], [2.539, 4.541, 23.01], [3.652, 9.792, 22.724], [4.323, 1.23, 18.603], [6.374, 6.29, 22.526], [10.376, 8.957, 20.292], [0.709, 6.45, 19.029], [6.306, 6.0, 18.301], [9.232, 1.043, 24.538], [5.126, 9.791, 24.112], [7.789, 1.041, 23.012], [8.466, 2.557, 19.092], [1.711, 9.688, 20.152], [6.425, 4.75, 15.118], [5.036, 5.003, 20.266], [3.649, 2.792, 22.725], [3.653, 6.29, 22.724], [6.747, 2.635, 20.361], [6.422, 1.043, 24.485], [2.538, 1.04, 23.008], [3.401, 6.303, 20.314], [7.984, 7.495, 17.694], [8.901, 9.791, 22.73], [2.541, 8.041, 23.009], [5.236, 1.142, 20.436], [9.232, 8.038, 24.537], [1.173, 8.042, 24.482], [7.788, 4.541, 23.009], [6.412, 4.96, 13.112], [8.709, 9.854, 20.085], [7.093, 10.191, 16.977], [9.067, 6.236, 19.872], [6.871, 9.876, 19.003], [3.043, 0.648, 15.679], [0.776, 3.673, 16.261], [4.836, 7.427, 13.732], [2.702, 1.174, 16.674], [3.302, 0.108, 14.695], [1.683, 3.748, 12.374], [10.269, 5.76, 16.217], [3.3, 5.928, 18.443], [4.867, 4.38, 16.214], [6.701, 7.048, 17.416], [5.319, 0.45, 17.066], [10.755, 4.698, 16.231], [9.668, 2.468, 19.44], [6.871, 6.461, 16.113], [9.271, 9.999, 18.0], [10.462, 3.503, 19.343], [5.156, 8.376, 13.211], [10.391, 9.453, 17.539], [10.141, 6.37, 19.463], [7.958, 1.461, 16.359], [7.521, 2.541, 15.826], [3.142, 2.94, 18.801]]}, "run_times": ["melt and quench of 2 cells with the learned potential PET-MAD, 64 runs (168 atoms): 2,936 to 5,599 s each on 4 vCPUs (AMD EPYC).", "r²SCAN relaxation, 125 runs (168 atoms): 223 to 1,000 s each on 16 vCPUs (AMD EPYC, Intel Xeon).", "HSE06 single point, 3 runs (168 atoms): 396 to 629 s each on 16 vCPUs (AMD EPYC).", "r²SCAN relaxation (168 atoms): 431 s on 16 vCPUs (AMD EPYC)."]}